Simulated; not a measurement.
{"formula": "TbNiNpO6", "space_group": "P-31c", "property": "effective masses", "method": {"name": "r²SCAN+U without spin–orbit coupling or phonons, as the bare bands' conductivity masses, averaged over each edge's carriers at 300 K", "program": "Our DFT code and BoltzTraP2 26.3.1"}, "notes": ["A carrier's mass is the harmonic mean over directions.", "The distance to the next band is the least at one k-point, among the states within 0.1 eV of the edge.", "Real 4f levels, which are left out, can lie within the gap, and then take the place of a band edge.", "The moments are held in their order, which a real crystal may have lost at 300 K. Another order, even of nearly the same energy, can halve or double a heavy mass.", "Values are capped at 50 mₑ. A heavier mass is only rough, and the interpolation's noise can make it far too light.", "These masses can depend strongly on the U, and with the same U two codes differed by a quarter in one of our tests. Real carriers in such a crystal may hop as small polarons, which are left out.", "In reality an actinide's 5f bands are much changed by spin–orbit coupling and by correlation, which are left out, so the figures for any edge that is made of them are only a rough guide.", "The remaining notes are on the crystal's structure and ground state.", "Tb is calculated as trivalent, with its 4f electrons held in the core, so their moment and levels are left out. Its PAW file is pslibrary's, regenerated with an added f projector that was set by agreement with VASP.", "Tb's filled 4f level can really lie above the anions' bands, and narrow the gap greatly.", "In our tests on oxides of divalent Mn or Ni, the gap in r²SCAN with a U was mostly too narrow, by up to 1.8 eV.", "With spin–orbit coupling a gap in r²SCAN+U is usually too narrow, so it needn't be nearer the real one than the gap without.", "The ground state's values with spin–orbit coupling are our DFT code's without it, plus the changes that VASP finds in r²SCAN+U, since our DFT code can't add it with our PAW files that hold 4f electrons in the core.", "r²SCAN+U can choose the wrong magnetic order, or give one to a crystal that really has none."], "caution": "Some of these results are doubtful; see the notes after them.", "structure": {"cell": {"a": 5.248, "c": 9.966}, "sites": [["Tb", "2b", 0, 0, 0], ["Ni", "2c", "1/3", "2/3", 0.25], ["Np", "2d", "2/3", "1/3", 0.25], ["O", "12i", 0.0073, 0.3543, 0.6378]], "relaxed_in": "r²SCAN+U (U = 2.4 eV on Ni)", "starting_structure": "a calculated one from the Alexandria database"}, "values": {"electron_mass_mₑ": "over 50", "electron_masses_by_direction_mₑ": {"in the ab plane": "over 50", "along c": "over 50"}, "electron_density_of_states_mass_mₑ": 43, "effective_density_of_conduction_states_at_300_K_per_cm3": 7.1e+21, "conduction_bottom_at": "A", "distance_to_the_next_conduction_band_of_its_spin_eV": 0.02, "hole_mass_mₑ": 14, "hole_masses_by_direction_mₑ": {"in the ab plane": 9.7, "along c": "over 50"}, "hole_density_of_states_mass_mₑ": 18, "effective_density_of_valence_states_at_300_K_per_cm3": 1.9e+21, "valence_top_at": "M", "distance_to_the_next_valence_band_of_its_spin_eV": 0.07}, "ground_state": {"method": "r²SCAN+U", "program": "our DFT code", "energy_above_hull_meV_per_atom": 33, "magnetic_order_without_4f_moments": "antiferromagnetic", "kind_of_order_is_decided_in_this_method": false}, "notes_on_the_results": {"notes": ["Electrons, whose edge lies at A: 340 mₑ in the ab plane and 9100 along c, with a harmonic mean of 500. Their density-of-states mass, with all bands and valleys, is 42.9 mₑ. At the edge's own wavevector, the next band of its spin lies 0.03 eV higher. Among the states within 0.1 eV of the edge, that vertical distance falls to about 0.02 eV.", "Holes, whose edge lies at M: 9.73 mₑ in the ab plane and 400 along c, with a harmonic mean of 14.4. Their density-of-states mass, with all bands and valleys, is 17.7 mₑ. At the edge's own wavevector, the next band of its spin lies 0.25 eV lower. Among the states within 0.1 eV of the edge, that vertical distance falls to about 0.07 eV.", "The gap of these bands, 0.90 eV, is well under HSE06's, 2.52, but HSE06 can overstate the gaps of such compounds, so either may be the nearer.", "The remaining notes are on the crystal's structure and ground state.", "The magnetic order is undecided, since the lowest states are too close to rank with confidence.", "The gap depends on the order: in r²SCAN+U and on the same k-points, another state, with a net moment of 2.0 μB per formula unit, has a gap that is 0.07 eV narrower.", "The ground state's band edges weren't searched for again with spin–orbit coupling, so its gap with that may be too wide."], "on_the_method": {"known_error": "We have no test on magnets or on bands as narrow as its electrons' and holes', whose masses depend strongly on the functional and the U, and whose real carriers often hop as small polarons."}}, "run_times": {"this_property": ["Our DFT code, r²SCAN+U single point with band energies, 4 runs (18 atoms, 196 k-points, spin-polarised): from 25 s (bands at 43 k-points) to 2.5 min (bands at 320 k-points) on 16 vCPUs, summing to 6.2 min.", "BoltzTraP2, band interpolation and Boltzmann transport (18 atoms, 14 bands, 43 irreducible k-points): 6 s on 4 vCPUs (AMD EPYC).", "Together these used 1.7 vCPU-hours."]}}